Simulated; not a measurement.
{"formula": "CrPSe4", "space_group": "C2/m", "property": "lattice thermal conductivity", "of": {"temperature_K": 600}, "method": {"name": "the phonons' Boltzmann equation with three-phonon, four-phonon and isotope scattering but none by spins, and wave-like tunnelling between branches, on forces from r²SCAN+rVV10", "program": "The DFT code, phono3py 4.13 and FourPhonon 1.3, with our own scripts for the force constants", "known_error": "In our test of r²SCAN+rVV10 near 300 K on 14 crystals of layers or chains, and none of molecules, it was typically a factor of 1.4 from the measured value, and mostly too high. None of those was a metal or a magnet, or held hydrogen."}, "notes": ["The crystal is taken as perfectly ordered, and any mixing of its elements on one kind of site, as in a solid solution, would usually lower the conductivity, and greatly if their masses differ widely.", "The conductivity is a mean over directions, for the perfect lattice as it is at 0 K, whether or not that survives to this temperature.", "The force constants were fitted to the forces in 58 randomly displaced supercells, with Born charges found by perturbation theory with PBEsol+U, on the crystal as relaxed in that, with a U of 2.8 eV on Cr.", "Across weak bonds the value is the least sure: in three layered crystals, other random supercells moved it by 11 to 24%, and the ratio of the best direction to the worst by up to 37%.", "The forces are those of the antiferromagnetic state that was calculated, at 0 K. Heat that the spins carry is left out, and so is their scattering of phonons. That scattering would lower the lattice's part, above all where the spins are disordered. In our test at 300 K, MnF₂, MnO and MnTe, and NiO and Fe₂O₃ with a U, came out at 0.7 to 1.4 times their measured conductivities, but Cr₂O₃ at 3.4 times.", "The strongest bonds set the cubic forces' share, which says little of a loosely held atom.", "The carriers' medians are weighted by the heat that each mode carries, and that of the free path needn't be the product of the other two. These medians follow whichever modes still carry the heat, so more scattering can raise them.", "The carriers' speed along a direction is only its part that way, and the figures that name no direction are of the mean.", "Branches are counted from the lowest at each wavevector.", "The phonons' mesh has 810 wavevectors, and a listed mode's share of the heat is that of all its equivalent wavevectors together. The modes nearest Γ also stand for the longer waves that the mesh misses, so their shares, and those of the lowest frequencies, depend on the mesh.", "Tunnelling between branches is in the conductivity, and is left out of the shares of the heat and of the medians.", "An element's sites are numbered in the order in which the structure lists them.", "The heat capacity and the diffusivity too are the vibrations' alone.", "Wavevectors q are in the reciprocal axes of the conventional cell.", "The remaining notes are on the crystal's structure and ground state.", "Without a U, the gap in r²SCAN+rVV10 of a compound with moments on an open d shell can be several times too narrow.", "r²SCAN+rVV10 can choose the wrong magnetic order, or give one to a crystal that really has none."], "values": {"conductivity_W_per_m_K": 2.2, "conductivity_by_axis_W_per_m_K": {"a": 3.7, "b": 2.4, "c": 0.61}, "isotopically_pure_conductivity_W_per_m_K": 2.3, "conductivity_in_100_nm_grains_W_per_m_K": 1.6, "conductivity_by_axis_within_one_100_nm_grain_W_per_m_K": {"a": 2.7, "b": 1.7, "c": 0.4}, "frequency_below_which_heat_is_carried_in_100_nm_grains_cm-1": {"50%": 40, "90%": 112}, "percent_of_heat_by_the_lowest_three_branches_in_100_nm_grains": 73, "lattice_thermal_diffusivity_mm2_per_s": 1.3, "isochoric_heat_capacity_MJ_per_m3_K": 1.72, "heat_carriers": {"median_free_path_nm": 33, "median_speed_km_per_s": 2.0, "median_lifetime_ps": 15, "percent_of_heat_capacity_that_carries_half_the_heat": 0.98}, "heat_carriers_along_the_best_direction": {"median_speed_km_per_s": 1.9, "median_lifetime_ps": 14, "percent_of_heat_capacity_that_carries_half_the_heat": 0.67}, "heat_carriers_along_the_worst_direction": {"median_speed_km_per_s": 1.2, "median_lifetime_ps": 27, "percent_of_heat_capacity_that_carries_half_the_heat": 0.15}, "frequency_below_which_heat_is_carried_cm-1": {"50%": 36, "90%": 93}, "percent_of_heat_by_frequency_cm-1": {"0 to 20": 18, "20 to 40": 44, "40 to 60": 20, "60 to 80": 4, "80 to 100": 5, "100 to 120": 3, "120 to 140": 2, "over 140": 4}, "percent_of_heat_by_branch": {"1": 24, "2": 29, "3": 27, "4": 2, "5": 1, "6": 2, "7 to 36": 14}, "modes_that_carry_the_most_heat": [{"branch": 3, "at": "q = (1/5, 0, 0)", "equivalent_wavevectors": 2, "frequency_cm-1": 27, "speed_km_per_s": 4.5, "lifetime_ps": 50, "percent_of_heat": 3.5}, {"branch": 3, "at": "q = (0, 1/9, 0)", "equivalent_wavevectors": 2, "frequency_cm-1": 19, "speed_km_per_s": 3.7, "lifetime_ps": 70, "percent_of_heat": 2.7}, {"branch": 2, "at": "q = (1/5, 1/9, 0)", "equivalent_wavevectors": 4, "frequency_cm-1": 18, "speed_km_per_s": 2.5, "lifetime_ps": 66, "percent_of_heat": 2.4}, {"branch": 3, "at": "q = (1/5, 1/9, 0)", "equivalent_wavevectors": 4, "frequency_cm-1": 35, "speed_km_per_s": 4.3, "lifetime_ps": 19, "percent_of_heat": 2.0}, {"branch": 3, "at": "q = (0, 1/9, 1/9)", "equivalent_wavevectors": 4, "frequency_cm-1": 21, "speed_km_per_s": 3.2, "lifetime_ps": 32, "percent_of_heat": 1.8}, {"branch": 3, "at": "q = (1/5, 0, −1/9)", "equivalent_wavevectors": 2, "frequency_cm-1": 29, "speed_km_per_s": 4.1, "lifetime_ps": 34, "percent_of_heat": 1.7}, {"branch": 3, "at": "q = (1/5, 0, 1/9)", "equivalent_wavevectors": 2, "frequency_cm-1": 30, "speed_km_per_s": 4.2, "lifetime_ps": 26, "percent_of_heat": 1.3}, {"branch": 3, "at": "q = (1/5, 1/9, −1/9)", "equivalent_wavevectors": 4, "frequency_cm-1": 36, "speed_km_per_s": 4.1, "lifetime_ps": 15, "percent_of_heat": 1.3}], "heat_capacity_weighted_anharmonic_linewidth_percent_of_frequency": 2.2, "cubic_forces_at_classical_thermal_displacements_percent_of_harmonic": 24, "four_phonon_percent_of_heat_carrying_phonons_scattering": 12, "tunnelling_percent_of_conductivity": 5}, "structure": {"cell": {"a": 11.559, "b": 7.596, "c": 6.42, "beta": 91.39}, "sites": [["Cr", "4g", 0, 0.2457, 0], ["P", "4i", 0.2046, 0, 0.8396], ["Se", "4i", 0.1255, 0, 0.1568], ["Se", "4i", 0.3989, 0, 0.8004], ["Se", "8j", 0.1345, 0.2401, 0.6979]], "relaxed_in": "r²SCAN+rVV10", "starting_structure": "a calculated one, made by putting other elements into a structure from the Materials Project or the Crystallography Open Database and relaxing it with the learned potential PET-OMat"}, "ground_state": {"method": "r²SCAN+rVV10", "program": "dft", "energy_above_hull_meV_per_atom": 0, "magnetic_order": "antiferromagnetic"}, "notes_on_the_results": {"notes": ["The conductivity would be 16% higher without four-phonon scattering, and 3% lower in the relaxation-time approximation.", "Our own correction for the longest sound waves, which phono3py's mesh samples poorly, gives 11% of the conductivity.", "The grains' walls are taken to scatter every phonon. The conductivity in grains includes 0.11 W/(m K) of tunnelling, which was calculated again with the walls' scattering added to the modes' widths. The values by axis within one grain include tunnelling.", "Tunnelling isn't calculated again for the mean values without four-phonon scattering and with one isotope of each element, but is held at 0.10 W/(m K).", "By the fitted force constants, the lowest optical mode at Γ is 50 cm⁻¹, with 96% of its kinetic energy on Se (86% on Se3); and the lowest mode of the waves that double the cell, at q = (0, 0, 1/2), is 23 cm⁻¹, moving the atoms mostly along b, with 80% of its kinetic energy on Se (43% on Se3 and 19% on Se1) and 13% on Cr. Under 40 cm⁻¹ the fit can be off by tens of cm⁻¹, and can hide a weak instability. A mode can be low because its atoms are heavy, so these shares needn't show which atom is held most loosely.", "A separate calculation of its harmonic spectrum, by frozen waves, found no imaginary mode at its own wavevectors."]}, "run_times": {"this_property": ["Drawing of randomly displaced supercells: 2 s on 4 vCPUs (AMD EPYC).", "r²SCAN+rVV10 single point, 62 runs (spin-polarised): from 49 s (72 atoms, 6 k-points) to 2.8 min (120 atoms, 6 k-points) on 16 vCPUs (AMD EPYC), summing to 99 min.", "PBEsol+U single point (24 atoms, 18 k-points, spin-polarised): 21 s on 4 vCPUs (AMD EPYC).", "PBEsol+U single point (24 atoms, 128 k-points, spin-polarised): 39 s on 16 vCPUs (AMD EPYC).", "PBEsol+U relaxation, 2 runs (24 atoms, spin-polarised): 31 s (75 k-points, 2 steps) and 62 s (36 k-points, 10 steps) on 16 vCPUs (AMD EPYC).", "PBEsol+U single point with band energies, 2 runs (24 atoms, 75 k-points, spin-polarised): 33 s (bands at 18 k-points) and 82 s (bands at 105 k-points) on 16 vCPUs (AMD EPYC).", "PBEsol+U DFPT permittivity and Born charges with their ground state (24 atoms, 75 k-points, 245-point k-mesh for the density and further k-points of its own for the field's response, spin-polarised): 9.2 min on 32 vCPUs (Intel Xeon).", "phono3py and FourPhonon, phonon Boltzmann transport with three-phonon scattering and randomly sampled four-phonon processes, after a fit of force constants to given forces (12 atoms, 810 three-phonon q-points): 5.7 min on 16 vCPUs (AMD EPYC).", "Together these used 34 vCPU-hours."]}}